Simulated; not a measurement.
{"property": "hyperfine couplings of a paramagnetic defect, as ESR and ENDOR would see them", "host": "rutile SnO₂", "formula": "SnO2", "defect": "Mg on a site of Sn", "symbol": "Mg_Sn", "charge": -1, "spin_S": "1/2", "method": "Every coupling is calculated by DFT, and not measured, in the plane-wave PAW program VASP 6.6.1 (a patched build), with the tensors as in Szász, Hornos, Marsman and Gali (Phys. Rev. B 88, 075202). Each is under its method's name: the screened hybrid HSE06; DD-PBE0, an unscreened hybrid with a share of 1/ε∞ = 0.243 of exact exchange (with ε∞ from r²SCAN in our DFT code); the meta-GGA r²SCAN; or the GGA PBEsol. With less exact exchange a trapped carrier tends to spread further. The cell has 120 sites, on r²SCAN's lattice from our DFT code, with the Γ point alone, a cutoff of 405 eV and the PAW files Mg_pv, O and Sn_d_GW. The starting structure and the spin came from an earlier search over sites, shapes and spins, in r²SCAN and HSE06 in our DFT code. HSE06 relaxed it at that spin, aiming at forces under 0.05 eV/Å. Each method was then made self-consistent at that one structure and spin, from HSE06's orbitals. The contact term includes VASP's perturbative term for the core's polarisation at O, which VASP finds with a GGA's potential in every method. It leaves out the frozen core's polarisation at Mg and Sn. The calculation is scalar-relativistic, with no spin–orbit coupling, and so has no g shift and no orbital term. It has no vibrations either. Nuclear spins, moments and abundances are from EasySpin's table, after Stone (IAEA INDC(NDS)-0658 and 0650).", "lab_check": "For nuclei other than transition-metal guests' own, the method passed its check against 73 measured couplings of 45 centres: HSE06's median error in a coupling's size was 7%, with 65 within 30%. DD-PBE0's was 7%, r²SCAN's 10% and PBEsol's 19%. HSE06's median error in 16 measured quadrupole couplings' sizes was 8%, and 58 of 71 centres had the point group of their source's model. Signs weren't checked, and many of the measured values were read from abstracts or from others' tables. Another 8 measured centres have no finished calculation.", "known_error": "In tests in HSE06 on a few centres, the largest coupling of the atom with the most spin changed by up to 7% in a cell twice as large (5 centres, in SiC, AlN, Si₃N₄ and HfO₂), by up to 3% with a higher cutoff and finer grids (9 centres), and by under 1% when relaxed further (10). In the first two of those tests, weaker couplings changed by up to 11% and 6%. All of those were at the Γ point. For five more centres in smaller cells of InGaZnO₄, In₂O₃ and ZnO, three of them at a mean-value point, the higher cutoff and finer grids changed none by over 4%. In narrower gaps the spin reaches further, and the errors are larger: for Se⁺ in Si, in PBEsol, 512 sites on a mesh changed the nearest Si's coupling by about 20%, and a weaker one by over a factor of two. Each PAW file was tested on a few small radicals or free ions, against all-electron X2C in PySCF in the same functional, with the coupling's operator by our own code. Each isotope below has VASP's error in a for the worst test with s-like spin, and for the worst with pure p or d spin, whose a comes from polarisation alone, where there was such a test. Those errors are percentages of the all-electron HSE06 value, and a positive one lies on the side away from zero. With p or d spin, much of r²SCAN's and PBEsol's difference from HSE06 in a is this error in the core's treatment, so b and the atoms' spins compare the functionals more fairly. The field gradients weren't tested in that way. Quadrupole couplings of B, Zn, Ga, Ge and In may be somewhat off. Searching 61 defects again, with three times the random moves, found a lower state at 7 of their 183 stable charges (4%).", "definitions": "Couplings are for H = S·A·I, with the state's whole spin S, and include the sign of the isotope's magnetic moment. The isotropic part a is the contact term. The axial part b is half of the dipolar principal value of largest size, so an axial tensor has a + 2b along its axis and a − b across it. At g = 2, 28.0 MHz splits a line by 1 mT. Vzz is the electric field gradient's principal value of largest size, and η is |Vxx − Vyy|/|Vzz|. In the methods other than HSE06, b and Vzz are from the principal values whose axes lie nearest to HSE06's. An atom's spin is the net spin, in electrons, of all the space that is nearer to it than to any other atom, so a vacancy's is shared among its neighbours. The parts by angular momentum are those within its PAW sphere, which misses much of a diffuse orbital and can take in some of a neighbour's. Places are in Å from the defect's middle. They and the axes are in the Cartesian frame of the primitive cell below. A small v is a vacancy.", "structure_in_HSE06": {"in_words": "One Mg lies on a 6-fold site of Sn, with 6 O at 2.02 to 2.20 Å.", "atoms_as_element_x_y_z_spin": ["Mg 0.00 0.00 0.00 0.00", "O 0.88 -0.88 -1.59 0.00", "O -1.55 -1.38 0.09 0.02", "O 1.38 1.55 0.09 0.02", "O 0.86 -0.86 1.70 0.01", "O -0.99 1.00 -1.56 0.00", "O -1.01 1.01 1.67 0.90"]}, "spin_on_all_atoms_by_element": {"HSE06": {"Mg": 0.0, "O": 1.02, "Sn": -0.01}, "DD-PBE0": {"Mg": 0.0, "O": 1.02, "Sn": -0.01}, "r²SCAN": {"Mg": -0.01, "O": 1.03, "Sn": -0.02}, "PBEsol": {"Mg": 0.0, "O": 1.03, "Sn": -0.03}}, "isotopes": {"²⁵Mg": {"I": "5/2", "γ/2π_MHz/T": -2.608, "Q_barn": 0.199, "natural_abundance_percent": 10.0, "tests_on_radicals": {"with s-like spin": {"all_electron_a_in_HSE06_MHz": -177, "VASP's_error_percent": {"HSE06": 0, "r²SCAN": -6, "PBEsol": 0}}, "VASP's_error_in_b_in_HSE06_percent": 1}}, "¹⁷O": {"I": "5/2", "γ/2π_MHz/T": -5.774, "Q_barn": -0.0256, "natural_abundance_percent": 0.038, "tests_on_radicals": {"with s-like spin": {"all_electron_a_in_HSE06_MHz": -275, "VASP's_error_percent": {"HSE06": 3, "r²SCAN": 15, "PBEsol": 6}}, "with pure p spin": {"all_electron_a_in_HSE06_MHz": -58.8, "VASP's_error_percent": {"HSE06": 5, "r²SCAN": 69, "PBEsol": 19}}, "VASP's_error_in_b_in_HSE06_percent": 2}}, "¹¹⁹Sn": {"I": "1/2", "γ/2π_MHz/T": -15.966, "natural_abundance_percent": 8.59, "tests_on_radicals": {"with s-like spin": {"all_electron_a_in_HSE06_MHz": -4108, "VASP's_error_percent": {"HSE06": -2, "r²SCAN": -3, "PBEsol": 4}}, "with pure p spin": {"all_electron_a_in_HSE06_MHz": -1134, "VASP's_error_percent": {"HSE06": -9, "r²SCAN": -22, "PBEsol": 8}}, "VASP's_error_in_b_in_HSE06_percent": 0}}}, "about_the_shells": "No symmetry was imposed on the runs. The approximate point group has those of the crystal's operations that keep the nearby atoms within 0.07 Å (0.2 Å in a flexible network, if its bonds match), and the main spins and their couplings within 15%, in HSE06 or on a mesh if one was run. Spins and tensors are averaged over it, since the supercell and its k-point often have less symmetry than the defect. Where they split like nuclei by more than that, the group found is too low. A shell is the nuclei of one element that lie about as far from the defect's middle and whose principal values match within about 5% of the largest, by symmetry or by chance. Its values are their mean, and its place, neighbours and axis are those of one of them. Only the defect's own atoms, those with the most spin and the most strongly coupled are given, and none that lies nearly as close to the defect's image in the next cell. The values are for one frozen structure, whose spin can be gathered on fewer atoms than ESR finds. A real centre that hops or tunnels between like distortions shows their average, and one on another of the host's sites may differ.", "approximate_point_group": "Cs", "shells": [{"nucleus": "²⁵Mg", "count": 1, "role": "the defect's own", "place_Å": "0.00 0.00 0.00", "from_the_nearest_atom_with_the_most_spin_Å": 2.2, "neighbours": "6 O at 2.02 to 2.20 Å", "spin_on_each_atom": {"HSE06": -0.004, "DD-PBE0": -0.004, "r²SCAN": -0.005, "PBEsol": -0.004}, "spin_in_its_sphere_in_HSE06": {"s": -0.001, "p": -0.001, "d": -0.001}, "isotropic_a_MHz": {"HSE06": 1.53, "DD-PBE0": 1.51, "r²SCAN": 1.59, "PBEsol": 1.52}, "axial_b_MHz": {"HSE06": -0.25, "DD-PBE0": -0.25, "r²SCAN": -0.16, "PBEsol": -0.11}, "principal_values_in_HSE06_MHz": [1.79, 1.77, 1.02], "axis_of_b_in_HSE06": "-0.44 0.44 0.78", "quadrupole_coupling_eQVzz/h_MHz": {"HSE06": 4.92, "DD-PBE0": 4.9, "r²SCAN": 4.26, "PBEsol": 3.86}, "η_in_HSE06": 0.06}, {"nucleus": "¹⁷O", "count": 1, "role": "the one with the most spin in HSE06", "place_Å": "-1.01 1.01 1.67", "neighbours": "2 Sn at 2.14 to 2.17 Å and 1 Mg at 2.20 Å", "spin_on_each_atom": {"HSE06": 0.904, "DD-PBE0": 0.902, "r²SCAN": 0.729, "PBEsol": 0.488}, "spin_in_its_sphere_in_HSE06": {"s": 0.013, "p": 0.714}, "isotropic_a_MHz": {"HSE06": -50.6, "DD-PBE0": -50.3, "r²SCAN": -85.4, "PBEsol": -17.7}, "core's_part_of_a_in_HSE06_MHz": 113, "axial_b_MHz": {"HSE06": -132, "DD-PBE0": -132, "r²SCAN": -108, "PBEsol": -69.5}, "principal_values_in_HSE06_MHz": [-314, 82.7, 79.6], "axis_of_b_in_HSE06": "0.71 0.71 0.00", "quadrupole_coupling_eQVzz/h_MHz": {"HSE06": -14.0, "DD-PBE0": -14.0, "r²SCAN": -10.3, "PBEsol": -4.38}, "η_in_HSE06": 0.38}, {"nucleus": "¹¹⁹Sn", "count": 1, "place_Å": "-2.52 2.53 1.66", "from_the_nearest_atom_with_the_most_spin_Å": 2.14, "neighbours": "6 O at 2.01 to 2.14 Å", "spin_on_each_atom": {"HSE06": -0.006, "DD-PBE0": -0.006, "r²SCAN": -0.007, "PBEsol": -0.005}, "spin_in_its_sphere_in_HSE06": {"s": -0.003, "p": -0.007, "d": -0.002, "f": 0.001}, "isotropic_a_MHz": {"HSE06": 137, "DD-PBE0": 137, "r²SCAN": 150, "PBEsol": 155}, "axial_b_MHz": {"HSE06": 5.59, "DD-PBE0": 5.51, "r²SCAN": 5.25, "PBEsol": 3.57}, "principal_values_in_HSE06_MHz": [148, 133, 130], "axis_of_b_in_HSE06": "0.71 -0.71 0.03"}, {"nucleus": "¹¹⁹Sn", "count": 1, "place_Å": "0.02 -0.02 3.29", "from_the_nearest_atom_with_the_most_spin_Å": 2.17, "neighbours": "6 O at 1.99 to 2.17 Å", "spin_on_each_atom": {"HSE06": -0.006, "DD-PBE0": -0.006, "r²SCAN": -0.007, "PBEsol": -0.006}, "spin_in_its_sphere_in_HSE06": {"s": -0.003, "p": -0.006, "d": -0.003, "f": 0.001}, "isotropic_a_MHz": {"HSE06": 105, "DD-PBE0": 106, "r²SCAN": 124, "PBEsol": 152}, "axial_b_MHz": {"HSE06": 6.06, "DD-PBE0": 5.98, "r²SCAN": 5.52, "PBEsol": 3.84}, "principal_values_in_HSE06_MHz": [117, 102, 96.5], "axis_of_b_in_HSE06": "0.58 -0.58 0.58"}, {"nucleus": "¹¹⁹Sn", "count": 1, "place_Å": "2.28 -2.29 1.67", "from_the_nearest_atom_with_the_most_spin_Å": 4.66, "neighbours": "6 O at 2.01 to 2.08 Å", "spin_on_each_atom": {"HSE06": 0.0, "DD-PBE0": 0.0, "r²SCAN": -0.001, "PBEsol": -0.001}, "isotropic_a_MHz": {"HSE06": 17.0, "DD-PBE0": 17.2, "r²SCAN": 30.1, "PBEsol": 37.6}, "axial_b_MHz": {"HSE06": 0.34, "DD-PBE0": 0.34, "r²SCAN": 0.48, "PBEsol": 0.47}, "principal_values_in_HSE06_MHz": [17.7, 16.7, 16.7], "axis_of_b_in_HSE06": "-0.71 0.71 -0.05"}, {"nucleus": "¹¹⁹Sn", "count": 2, "place_Å": "2.27 2.43 -1.50", "from_the_nearest_atom_with_the_most_spin_Å": 4.78, "neighbours": "6 O at 2.02 to 2.09 Å", "spin_on_each_atom": {"HSE06": 0.0, "DD-PBE0": 0.0, "r²SCAN": 0.0, "PBEsol": -0.001}, "spin_in_its_sphere_in_HSE06": {"d": 0.001}, "isotropic_a_MHz": {"HSE06": 15.8, "DD-PBE0": 15.9, "r²SCAN": 37.8, "PBEsol": 37.1}, "axial_b_MHz": {"HSE06": -1.16, "DD-PBE0": -1.17, "r²SCAN": -0.73, "PBEsol": -0.33}, "principal_values_in_HSE06_MHz": [17.0, 16.9, 13.5], "axis_of_b_in_HSE06": "-0.45 -0.50 0.74"}, {"nucleus": "¹¹⁹Sn", "count": 2, "place_Å": "-2.46 -2.30 4.86", "from_the_nearest_atom_with_the_most_spin_Å": 4.82, "neighbours": "6 O at 2.06 to 2.07 Å", "spin_on_each_atom": {"HSE06": 0.0, "DD-PBE0": 0.0, "r²SCAN": 0.0, "PBEsol": 0.0}, "isotropic_a_MHz": {"HSE06": 13.1, "DD-PBE0": 13.2, "r²SCAN": 22.4, "PBEsol": 22.6}, "axial_b_MHz": {"HSE06": -0.69, "DD-PBE0": -0.7, "r²SCAN": -0.39, "PBEsol": -0.14}, "principal_values_in_HSE06_MHz": [13.9, 13.8, 11.7], "axis_of_b_in_HSE06": "-0.46 -0.56 0.69"}, {"nucleus": "¹⁷O", "count": 2, "place_Å": "1.38 1.55 0.09", "from_the_nearest_atom_with_the_most_spin_Å": 2.92, "neighbours": "2 Sn at 2.01 to 2.02 Å and 1 Mg at 2.08 Å", "spin_on_each_atom": {"HSE06": 0.021, "DD-PBE0": 0.021, "r²SCAN": 0.051, "PBEsol": 0.065}, "spin_in_its_sphere_in_HSE06": {"s": 0.001, "p": 0.019}, "isotropic_a_MHz": {"HSE06": -4.04, "DD-PBE0": -3.98, "r²SCAN": -7.3, "PBEsol": -3.07}, "core's_part_of_a_in_HSE06_MHz": 3.14, "axial_b_MHz": {"HSE06": -3.98, "DD-PBE0": -4.02, "r²SCAN": -8.36, "PBEsol": -9.77}, "principal_values_in_HSE06_MHz": [-12.0, -0.09, -0.04], "axis_of_b_in_HSE06": "0.91 -0.11 -0.41", "quadrupole_coupling_eQVzz/h_MHz": {"HSE06": 5.64, "DD-PBE0": 5.62, "r²SCAN": 4.84, "PBEsol": 4.58}, "η_in_HSE06": 0.73}], "agreement_between_methods": {"about": "Each is against HSE06. The overlap is 1 − Σ|s − s′|/Σ(|s| + |s′|) over all atoms, and is 1 where their spins are the same. The counts and the mean are over the shells above that have a principal value of 5 MHz or more in HSE06, and the mean is of the changes' sizes, in the principal value whose axis lies nearest to that of HSE06's largest. DD-PBE0 has nearly HSE06's share of exact exchange in this host, so their agreement is little test.", "DD-PBE0": {"overlap_of_the_atoms'_spins": 1.0, "shells_with_the_same_sign_of_a": "7 of 7", "same_strongest_shell": true, "mean_change_in_the_largest_principal_value_percent": 0}, "r²SCAN": {"overlap_of_the_atoms'_spins": 0.82, "shells_with_the_same_sign_of_a": "7 of 7", "same_strongest_shell": true, "mean_change_in_the_largest_principal_value_percent": 57}, "PBEsol": {"overlap_of_the_atoms'_spins": 0.59, "shells_with_the_same_sign_of_a": "7 of 7", "same_strongest_shell": false, "mean_change_in_the_largest_principal_value_percent": 70}}, "host_crystal": {"space_group": "P4_2/mnm", "primitive_cell_Å": ["0.0000 0.0000 3.2007", "4.7596 0.0000 0.0000", "0.0000 4.7596 0.0000"], "supercell_matrix": [[-2, 2, -1], [2, -1, -2], [-2, -2, 1]], "nearest_image_Å": 12.4}, "run_times": ["a rough start in PBEsol or PBEsol+U, an HSE06 relaxation, and the couplings in HSE06 and then in the three other methods, in VASP (120 atoms): 4,299 s on 16 vCPUs (Intel Xeon)."]}